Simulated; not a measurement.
{"formula": "SrLaScO4", "space_group": "I4mm", "property": "band gap under pressure", "method": {"name": "r²SCAN, from cells of slightly less and more volume with the shape and atoms relaxed, at 0 K", "program": "dft", "known_error": "In our tests of r²SCAN on nine mostly stiff crystals without moments, the gap's dE/d ln V was on average 1.0 eV from the measured one and its dE/dP 7 meV per GPa, though a soft crystal's error per GPa can be many times that."}, "notes": ["The remaining notes are on the crystal's structure and ground state.", "The gap in r²SCAN is typically 20 to 30% too narrow, by our tests."], "caution": "Some of these results are doubtful; see the notes after them.", "values": {"gap_slope_with_pressure_meV_per_GPa": -0.4, "gap_slope_with_log_volume_eV": 0.06, "least_direct_gap_slope_with_log_volume_eV": 0.31, "hydrostatic_bulk_modulus_GPa": 138}, "structure": {"cell": {"a": 4.031, "c": 12.572}, "sites": [["Sr", "2a", 0, 0, 0], ["La", "2a", 0, 0, 0.2851], ["Sc", "2a", 0, 0, 0.6395], ["O", "2a", 0, 0, 0.4684], ["O", "2a", 0, 0, 0.8126], ["O", "4b", 0, 0.5, 0.1506]], "relaxed_in": "r²SCAN", "starting_structure": "a calculated one from the Materials Project"}, "ground_state": {"method": "r²SCAN", "program": "dft", "energy_above_hull_meV_per_atom": 42, "band_gap_eV": 3.77, "magnetic_order": "none"}, "notes_on_the_results": {"notes": ["With 2% less and more volume (steps of 0.02 in ln V), and the shape and atoms relaxed, the pressure changes by +2.88 and −2.63 GPa, which is a bulk modulus of 138 GPa. Each 1% of volume changes a by 0.37% and c by 0.25%.", "The r²SCAN gap changes by −1 meV when squeezed and by +1 meV when stretched, so dE/d ln V is 0.06 eV and dE/dP is −0.4 meV per GPa.", "The least direct gap changes by −7 meV when squeezed and by +6 meV when stretched, so its dE/d ln V is 0.31 eV and its dE/dP is −2.3 meV per GPa.", "Its elastic constants didn't settle whether the structure is mechanically stable, and these results are for it with its symmetry kept.", "A slope of under 1 eV in the volume is within the method's error, so even its sign is unsure.", "The remaining notes are on the crystal's structure and ground state.", "Another structure of this formula, one from the Materials Project in space group Cmc2_1, lies 9 meV per atom below the crystal."]}, "run_times": {"this_property": ["r²SCAN relaxation in a fixed cell, 5 runs (7 atoms, 400 k-points): from 19 s (3 steps) to 27 s (5 steps) on 4 vCPUs (AMD EPYC), summing to 2.0 min.", "r²SCAN single point with band energies, 3 runs (7 atoms, 100 k-points, bands at 40 k-points): 8 s each on 4 vCPUs (AMD EPYC), summing to 24 s.", "Together these used 9.5 vCPU-minutes."]}}